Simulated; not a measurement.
{"formula": "Ir2FeAl", "space_group": "P4/mmm", "property": "Bader charges", "method": {"name": "r²SCAN, with Bader's analysis of the density", "program": "our DFT code", "known_error": "In our tests on over 100 crystals, our DFT code's and VASP's mean charges of an element differed by 0.01 e in the median, and by about 0.3 e at most, in perchlorates, where our DFT code's match a calculation with all the electrons."}, "notes": ["A Bader charge is not an oxidation state: in a salt it's usually smaller, and in an alloy it also counts how the atoms share the space.", "Our own script averages the atoms' charges, and gives any maximum of the density on a bond between two like atoms of a non-metal or metalloid to those atoms.", "Electrons between the atoms, as in an electride, count as an atom's unless the density has a maximum there.", "The values leave out spin–orbit coupling.", "The remaining notes are on the crystal's structure and ground state.", "r²SCAN can give a metal moments that are too large, or that the real one lacks, and can choose the wrong order."], "values": {"mean_charges_e": {"Ir": -1.55, "Fe": 0.85, "Al": 2.25}, "mean_basin_volumes_Å3": {"Ir": 20.2, "Fe": 9.1, "Al": 4.3}}, "structure": {"cell": {"a": 4.261, "c": 2.958}, "sites": [["Ir", "2e", 0, 0.5, 0.5], ["Fe", "1a", 0, 0, 0], ["Al", "1c", 0.5, 0.5, 0]], "relaxed_in": "r²SCAN", "starting_structure": "a calculated one from the Alexandria database"}, "ground_state": {"method": "r²SCAN", "program": "our DFT code", "energy_above_hull_meV_per_atom": 0, "magnetic_order": "antiferromagnetic"}, "notes_on_the_results": {"notes": ["The remaining notes are on the crystal's structure and ground state.", "Spin–orbit coupling takes the ground state's density of states at the Fermi level from 0.36 to 0.20 per eV per atom."]}, "run_times": {"this_property": ["Our DFT code, r²SCAN single point with Bader charges (8 atoms, 768 k-points, spin-polarised): 61 s on 4 vCPUs (AMD EPYC)."]}}